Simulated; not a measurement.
{"formula": "Sc3InS6", "space_group": "R3", "property": "piezoelectric response", "method": {"name": "r²SCAN, from the Berry phases and stresses of strained cells, the Born charges and the vibrations at Γ, at 0 K", "program": "dft", "known_error": "In our tests of r²SCAN on three crystals like wurtzite, d₃₃ was 2 to 20% from the measured one, and a soft crystal's coefficients, or those whose electrons' and atoms' parts largely cancel, can be much further off."}, "notes": ["The coefficients are the independent ones of one domain, in Voigt's notation, with x along a and y in the plane of a and b. e is for a held strain, and d for a free crystal. Both change sign in the inverted crystal.", "The remaining notes are on the crystal's structure and ground state.", "The gap in r²SCAN is typically 20 to 30% too narrow, by our tests."], "structure": {"cell": {"a": 6.495, "c": 17.626}, "sites": [["Sc", "3a", 0, 0, 0], ["Sc", "3a", 0, 0, 0.1958], ["Sc", "3a", 0, 0, 0.5049], ["In", "3a", 0, 0, 0.7017], ["S", "9b", 0.0015, 0.69, 0.5972], ["S", "9b", 0.0107, 0.3102, 0.0975]], "relaxed_in": "r²SCAN", "starting_structure": "a calculated one from the Alexandria database"}, "values": {"largest_longitudinal_e_C_per_m2": 0.21, "largest_longitudinal_d_pC_per_N": 2.6, "largest_shear_d_pC_per_N": 4.5, "size_of_hydrostatic_d_pC_per_N": 1.1, "largest_longitudinal_g_mV_m_per_N": 14.5, "largest_thickness_coupling_k2_percent": 0.2, "largest_shear_thickness_coupling_k2_percent": 0.3, "largest_clamped_film_e31f_C_per_m2": 0.24, "largest_harvesting_figure_GPa": 0.28, "e_C_per_m2": {"e11": 0.06, "e14": -0.06, "e15": 0.12, "e22": 0.07, "e31": 0.19, "e33": -0.09}, "d_pC_per_N": {"d11": 1.1, "d14": -1.4, "d15": 3.2, "d22": 0.8, "d31": 1.6, "d33": -2.2}, "elastic_constants_GPa": {"C11": 132, "C12": 66.9, "C13": 62.1, "C33": 131, "C44": 37.3, "C14": -1.8, "C15": -3.7}}, "ground_state": {"method": "r²SCAN", "program": "dft", "energy_above_hull_meV_per_atom": 45, "magnetic_order": "none"}, "notes_on_the_results": {"notes": ["The longitudinal e is largest in size along (x, y, z) = (−0.63, −0.63, 0.45), at +0.21 C/m². Of that, +0.01 comes from the electrons with the atoms held, and +0.20 from the atoms' shifts, to which the vibration at 112 cm⁻¹ (58% In, 28% Sc and 14% S, by kinetic energy) gives +0.16.", "A plate's most nearly longitudinal thickness vibration has a coupling k² of up to 0.2%, with the plate's normal along (x, y, z) = (−0.26, 0.86, 0.44). Along it, the static permittivity with the cell held is 20.3, and the stiffness against stretching is 131 GPa. A shear thickness vibration's k² is up to 0.3%, with the normal along (x, y, z) = (0.93, 0.36, 0.10). Its motion is along (x, y, z) = (−0.31, 0.86, −0.41), with an e of 0.13 C/m² in size and a stiffness at zero field of 32.2 GPa. The static permittivity along that normal is 19.6.", "In a film that its substrate holds in the plane, the transverse coefficient e₃₁,f, which is the charge on its faces for a stretch in the plane, is up to 0.24 C/m² in size, with the film's normal along (x, y, z) = (−0.14, 0.00, 0.99). With that normal, e₃₁,f is +0.24 C/m² for a stretch along (x, y, z) = (0.20, 0.98, 0.03), against +0.20 for one across that. Of the +0.24, +0.01 comes from the electrons with the atoms held, and +0.23 from the atoms' shifts, to which the vibration at 91 cm⁻¹ (57% In, 23% Sc and 21% S, by kinetic energy) gives +0.17. The harvesting figure e₃₁,f²/ε is up to 0.28 GPa, with the normal along (x, y, z) = (−0.15, 0.00, 0.99), where the film's relative permittivity is 23.3.", "In size, the largest longitudinal d is 2.6 pC/N, along (x, y, z) = (−0.28, 0.87, 0.40). The largest voltage coefficient g of a plate with electrodes on its faces, which is d over the free crystal's permittivity, both along its normal, is 14.5 mV m/N, along (x, y, z) = (−0.28, 0.88, 0.38). The largest shear coefficient of any cut is 4.5 pC/N in size, with the field along (x, y, z) = (−0.21, 0.51, 0.83), and the shear in a plane that contains the field. The hydrostatic coefficient, which is the polarisation that an equal pressure on all sides gives, is 1.1 pC/N in size. For a field along the polar axis, in whichever sense gives the larger result, the least of the three principal strain coefficients is −1.6 pC/N."]}, "run_times": {"this_property": ["r²SCAN DFPT Γ-point phonons, permittivity and Born charges with their ground state (10 atoms, 81 k-points, further k-points of its own for the field's response): 5 s on one H100 GPU.", "r²SCAN single point with Berry-phase polarisation, 5 runs (10 atoms, 4×4×4 k-mesh): 12 to 34 s each on 4 vCPUs, summing to 89 s.", "Together these used 5.9 vCPU-minutes and 5 s of an H100."]}}